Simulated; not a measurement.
{"formula": "Ge", "crystal": "Ge", "space_group": "Fd-3m", "property": "how much a point defect lowers the lattice thermal conductivity", "of": {"defect": "C on Ge's site", "site": "8a (0.125, 0.125, 0.125)", "charge": 0, "unpaired_electrons": 0, "guest's_distance_from_that_site_in_r²SCAN_Å": 0.01, "masses_amu": {"C": 12.0, "Ge": 72.6}, "1e20_per_cm3_as_percent_of_the_atoms": 0.23}, "series": ["Defects on Ge's site in Ge, at a charge of 0, as scatterers of heat", "C on Ge's site in Ge, at each charge, as a scatterer of heat", "C on Ge's site in different crystals, at a charge of 0, as a scatterer of heat"], "method": {"programs": "VASP 6.6.1 for the forces, phono3py 4.13 for three-phonon scattering and the Boltzmann equation, FourPhonon 1.3 for four-phonon scattering, and our own scripts for the sum over the three lowest branches, isotope scattering (by Tamura's formula), relaxations, force constants and T-matrix", "steps": ["The defect's spin and starting structure were taken from a separate search of ours in VASP, among several structures. By that search's energies in r²SCAN, set against HSE06's band edges, this is its stable charge for Fermi levels from 0 to 0.76 eV above the valence-band top, in a gap of 0.76 eV.", "It was relaxed in r²SCAN in supercells of 64 and 216 sites, and from r²SCAN's structure in HSE06 and in PBEsol in 64, each at that method's own lattice constants. Since one k-point can distort a defect in the small supercell, r²SCAN relaxed it there with 4 symmetric ones, and the force that one alone then leaves was taken out of the other two methods' relaxations. Its distances and stretching constants are given for the large supercell in r²SCAN, and for the small one in the other two.", "In each of those, force constants were calculated for the guest and its first neighbours, and for any far-moved or spin-bearing atoms and their neighbours, by moves of ±0.02 Å, with symmetry used for equivalent atoms. In r²SCAN's small supercell that was done for the nearest 17 atoms, out to about the second neighbours, and every method takes the outer ones' part from there. HSE06 and PBEsol take the change from the small supercell to the large one from r²SCAN. Further out, to about 11 Å, the change in the force constants comes from the defect's strain and the pure crystal's third-order constants.", "Each phonon's rate of scattering is the T-matrix's, which holds to all orders for one defect in an endless crystal (after Mingo and others, 2010). It's averaged over the defect's orientations, multiplied by the concentration, and added to the phonon's other rates. A rate that is given for a frequency is a weighted mean over the phonons within about 12% of it, each scaled to it as the fourth power (or within about 20% and as the square, for the pure crystal's). So near a sharp resonance it can be far from the rate at that very frequency. Mass and bonds interfere, so their separate parts don't add up to the whole. A resonance here is a frequency at which one scattering channel's phase shift rises through an odd multiple of π/2, where that channel scatters as strongly as it can. It may be sharp or very broad, and is counted only if the shift goes on by at least 0.1π before it falls back. The shifts are found with the crystal's spectrum smoothed over about 0.2% of its highest frequency, so a resonance that needs a sharper feature of that spectrum, such as a flat band's edge, isn't counted. In 200 tests on coarser grids of frequencies and wavevectors, 96% gave the same result within 3%. In the others the lowest resonance moved by up to 60%, or was found on only one grid.", "The pure crystal was relaxed in each method, at 0 K and with no thermal expansion. HSE06's was relaxed in r²SCAN with the hybrid's change in the forces and stress added, as found in a supercell of 64 atoms.", "Its harmonic force constants come from moving each atom by ±0.02 Å, in r²SCAN in a supercell of 216 atoms. HSE06's and PBEsol's are those, plus the method's own difference from r²SCAN in 64 atoms. Each supercell has one k-point, away from Γ, and a cutoff of 420 eV. The host's Ge has its d shell in the PAW core.", "Its third- and fourth-order constants were fitted to the forces in small, randomly shaken supercells, in r²SCAN and in PBEsol. HSE06 has no fit of its own. It takes r²SCAN's, with the third order multiplied by 1.01, the ratio of the two methods' cubic forces in one shaken supercell.", "The conductivity is the lattice's alone, with three-phonon, four-phonon and natural isotope scattering, and is a mean over directions unless one is named. Relaxation times were summed over a mesh of 29,791 wavevectors, except in the three lowest branches, which our own script summed over 6,000 distinct ones that crowd towards Γ. There the three- and four-phonon rates are interpolated, with the three-phonon ones near Γ calculated on meshes two and four times as fine. For longer waves than were calculated, both are taken to fall as the square of the frequency. What the full solution of the Boltzmann equation adds to the relaxation times' result was taken from a mesh of 9,261 wavevectors, and the tunnelling between branches was added."], "known_error": "This method missed our pass mark against measurements at 300 K. For 11 impurities that give few free carriers, r²SCAN's added thermal resistivity is typically off by a factor of 1.6, either way, where the mark was 1.5. The worst three are off by 2.5 to 3, and the conductivity itself typically by 22%. Of 21 pairs of their samples that differ clearly, 15 are in the right order. A twelfth impurity gave no result. The change in the force constants is cut off beyond the nearest atoms, in every method alike. Against r²SCAN's own forces for a frozen sound wave, on ten dopants, that put the bonds' part of the scattering off by about 10% in the middle of the acoustic band, and by a typical factor of 1.5 (2.7 at worst) at the lowest frequencies tested, either way. Against published calculations of 12 defects, r²SCAN's added resistivity is within 40% for nine. For three shallow dopants it's about two to four times smaller than theirs, which we haven't explained."}, "results": {"r²SCAN": {"mean_conductivity_at_300_K_W_per_m_K": {"pure": 57.9, "1e17 per cm³": 57.9, "1e18 per cm³": 57.7, "1e19 per cm³": 55.7, "1e20 per cm³": 44.6, "1e21 per cm³": 24.2}, "defects_per_cm3_that_lower_it_by": {"a tenth": 3e+19, "half": 5.8e+20}, "with_1e20_defects_per_cm3": {"fall_at_300_K_percent": 23, "added_thermal_resistivity_at_300_K_m_K_per_kW": 5.1, "conductivity_at_300_K_with_part_of_the_scattering_W_per_m_K": {"the change of mass alone": 49.5, "the change of the bonds alone": 47.4}, "other_conductivities_W_per_m_K": {"at 200 K": {"pure": 90.7, "with_defects": 65.6}, "at 400 K": {"pure": 42.4, "with_defects": 34.2}, "at 600 K": {"pure": 27.0, "with_defects": 23.1}, "with boundaries that limit free paths to 20 nm, at 300 K": {"pure": 8.64, "with_defects": 7.1}, "with boundaries that limit free paths to 100 nm, at 300 K": {"pure": 19.9, "with_defects": 14.5}, "with boundaries that limit free paths to 1000 nm, at 300 K": {"pure": 37.5, "with_defects": 26.7}}, "below_which_half_of_the_heat_is_carried_by_relaxation_times_at_300_K": {"frequency_THz": {"pure": 1.7}, "free_path_nm": {"pure": 270}}, "mean_scattering_rates_of_phonons_at_300_K_per_ns": {"0.5 THz": {"by_the_defects": 0.0098, "by_their_mass_alone": 0.0074, "by_their_bonds_alone": 0.0026, "in_the_pure_crystal": 0.72}, "1 THz": {"by_the_defects": 0.17, "by_their_mass_alone": 0.12, "by_their_bonds_alone": 0.063, "in_the_pure_crystal": 3.2}, "1.5 THz": {"by_the_defects": 1.3, "by_their_mass_alone": 0.68, "by_their_bonds_alone": 0.69, "in_the_pure_crystal": 8.7}, "2 THz": {"by_the_defects": 12, "by_their_mass_alone": 4.0, "by_their_bonds_alone": 8.4, "in_the_pure_crystal": 21}, "3 THz": {"by_the_defects": 71, "by_their_mass_alone": 26, "by_their_bonds_alone": 57, "in_the_pure_crystal": 58}, "4 THz": {"by_the_defects": 71, "by_their_mass_alone": 38, "by_their_bonds_alone": 40, "in_the_pure_crystal": 55}}}, "lowest_resonance": {"frequency_THz": 3.8}, "the_guest's_neighbours": [{"to": "4 Ge", "distance_Å": 2.11, "stretching_constant_eV_per_Å2": 4.8}], "Ge's_neighbours_in_the_pure_crystal": [{"to": "4 Ge", "distance_Å": 2.46, "stretching_constant_eV_per_Å2": 6.8}], "principal_stiffnesses_against_moving_that_atom_alone_eV_per_Å2": {"C": [11.3, 11.3, 11.3], "Ge in the pure crystal": [11.7, 11.7, 11.7]}}, "HSE06": {"mean_conductivity_at_300_K_W_per_m_K": {"pure": 63.6, "1e17 per cm³": 63.6, "1e18 per cm³": 63.3, "1e19 per cm³": 61.1, "1e20 per cm³": 48.7, "1e21 per cm³": 26.0}, "defects_per_cm3_that_lower_it_by": {"a tenth": 2.9e+19, "half": 5.5e+20}, "with_1e20_defects_per_cm3": {"fall_at_300_K_percent": 23, "added_thermal_resistivity_at_300_K_m_K_per_kW": 4.8, "conductivity_at_300_K_with_part_of_the_scattering_W_per_m_K": {"the change of mass alone": 54.3, "the change of the bonds alone": 52.0}, "other_conductivities_W_per_m_K": {"at 200 K": {"pure": 99.6, "with_defects": 71.6}, "at 400 K": {"pure": 46.5, "with_defects": 37.3}, "at 600 K": {"pure": 29.7, "with_defects": 25.3}, "with boundaries that limit free paths to 20 nm, at 300 K": {"pure": 8.86, "with_defects": 7.25}, "with boundaries that limit free paths to 100 nm, at 300 K": {"pure": 20.7, "with_defects": 14.9}, "with boundaries that limit free paths to 1000 nm, at 300 K": {"pure": 39.8, "with_defects": 28.0}}, "below_which_half_of_the_heat_is_carried_by_relaxation_times_at_300_K": {"frequency_THz": {"pure": 1.7}, "free_path_nm": {"pure": 320}}, "mean_scattering_rates_of_phonons_at_300_K_per_ns": {"0.5 THz": {"by_the_defects": 0.01, "by_their_mass_alone": 0.0071, "by_their_bonds_alone": 0.0031, "in_the_pure_crystal": 0.64}, "1 THz": {"by_the_defects": 0.18, "by_their_mass_alone": 0.12, "by_their_bonds_alone": 0.07, "in_the_pure_crystal": 2.8}, "1.5 THz": {"by_the_defects": 1.2, "by_their_mass_alone": 0.64, "by_their_bonds_alone": 0.7, "in_the_pure_crystal": 8.0}, "2 THz": {"by_the_defects": 11, "by_their_mass_alone": 3.7, "by_their_bonds_alone": 8.1, "in_the_pure_crystal": 18}, "3 THz": {"by_the_defects": 74, "by_their_mass_alone": 26, "by_their_bonds_alone": 61, "in_the_pure_crystal": 58}, "4 THz": {"by_the_defects": 86, "by_their_mass_alone": 47, "by_their_bonds_alone": 49, "in_the_pure_crystal": 53}}}, "lowest_resonance": {"frequency_THz": 3.9}, "the_guest's_neighbours": [{"to": "4 Ge", "distance_Å": 2.12, "stretching_constant_eV_per_Å2": 4.8}], "Ge's_neighbours_in_the_pure_crystal": [{"to": "4 Ge", "distance_Å": 2.46, "stretching_constant_eV_per_Å2": 7.2}], "principal_stiffnesses_against_moving_that_atom_alone_eV_per_Å2": {"C": [12.2, 12.2, 12.2], "Ge in the pure crystal": [12.1, 12.1, 12.1]}}, "PBEsol": {"mean_conductivity_at_300_K_W_per_m_K": {"pure": 48.4, "1e17 per cm³": 48.4, "1e18 per cm³": 48.3, "1e19 per cm³": 46.9, "1e20 per cm³": 38.8, "1e21 per cm³": 22.3}, "defects_per_cm3_that_lower_it_by": {"a tenth": 3.8e+19, "half": 7.7e+20}, "with_1e20_defects_per_cm3": {"fall_at_300_K_percent": 20, "added_thermal_resistivity_at_300_K_m_K_per_kW": 5.1, "conductivity_at_300_K_with_part_of_the_scattering_W_per_m_K": {"the change of mass alone": 42.5, "the change of the bonds alone": 40.9}, "other_conductivities_W_per_m_K": {"at 200 K": {"pure": 77.1, "with_defects": 58.2}, "at 400 K": {"pure": 35.0, "with_defects": 29.2}, "at 600 K": {"pure": 21.8, "with_defects": 19.2}, "with boundaries that limit free paths to 20 nm, at 300 K": {"pure": 7.3, "with_defects": 6.11}, "with boundaries that limit free paths to 100 nm, at 300 K": {"pure": 16.0, "with_defects": 12.1}, "with boundaries that limit free paths to 1000 nm, at 300 K": {"pure": 30.3, "with_defects": 22.5}}, "below_which_half_of_the_heat_is_carried_by_relaxation_times_at_300_K": {"frequency_THz": {"pure": 1.4}, "free_path_nm": {"pure": 370}}, "mean_scattering_rates_of_phonons_at_300_K_per_ns": {"0.5 THz": {"by_the_defects": 0.011, "by_their_mass_alone": 0.0094, "by_their_bonds_alone": 0.0018, "in_the_pure_crystal": 0.77}, "1 THz": {"by_the_defects": 0.21, "by_their_mass_alone": 0.16, "by_their_bonds_alone": 0.07, "in_the_pure_crystal": 3.5}, "1.5 THz": {"by_the_defects": 2.1, "by_their_mass_alone": 1.0, "by_their_bonds_alone": 1.3, "in_the_pure_crystal": 12}, "2 THz": {"by_the_defects": 18, "by_their_mass_alone": 5.9, "by_their_bonds_alone": 16, "in_the_pure_crystal": 34}, "3 THz": {"by_the_defects": 62, "by_their_mass_alone": 31, "by_their_bonds_alone": 54, "in_the_pure_crystal": 80}, "4 THz": {"by_the_defects": 14, "by_their_mass_alone": 8.1, "by_their_bonds_alone": 4.3, "in_the_pure_crystal": 99}}}, "lowest_resonance": {"frequency_THz": 3.5}, "the_guest's_neighbours": [{"to": "4 Ge", "distance_Å": 2.12, "stretching_constant_eV_per_Å2": 4.7}], "Ge's_neighbours_in_the_pure_crystal": [{"to": "4 Ge", "distance_Å": 2.47, "stretching_constant_eV_per_Å2": 6.6}], "principal_stiffnesses_against_moving_that_atom_alone_eV_per_Å2": {"C": [11.0, 11.0, 11.0], "Ge in the pure crystal": [10.9, 10.9, 10.9]}}}, "agreement": "At 300 K, 1e20 of these defects per cm³ lower the mean conductivity by 23% in r²SCAN, 23% in HSE06 and 20% in PBEsol. So the methods agree closely on the added resistivity, whose largest value is 1.07 times the smallest. Beside that of the Ge that it replaces, the guest's mean stiffness is 3% lower in r²SCAN, 1% higher in HSE06 and 1% higher in PBEsol. In every method the changes of mass and of the bonds scatter about equally. The lowest resonance is at 3.8 THz in r²SCAN, 3.9 THz in HSE06 and 3.5 THz in PBEsol.", "structure": {"host": {"cell_in_Å": {"r²SCAN": {"a": 5.68}, "HSE06": {"a": 5.675}, "PBEsol": {"a": 5.701}}, "sites_in_r²SCAN": [["Ge", "8a", 0.125, 0.125, 0.125]], "origin_choice": 2, "starting_structure": "a measured one from the Crystallography Open Database"}, "the_guest's_place_in_r²SCAN_as_fractions_of_the_cell": [0.126, 0.124, 0.124], "nearby_atoms_in_r²SCAN_in_Å_from_the_guest_with_x_along_a_and_y_in_the_plane_of_a_and_b": [["C", 0.0, 0.0, 0.0], ["Ge", 1.22, -1.22, 1.22], ["Ge", 1.22, 1.22, -1.22], ["Ge", -1.22, -1.22, -1.22], ["Ge", -1.22, 1.22, 1.22], ["Ge", 0.01, -2.77, -2.77], ["Ge", -2.77, -2.76, 0.01], ["Ge", 2.76, 2.77, 0.01], ["Ge", 2.77, -0.01, -2.77], ["Ge", -0.02, 2.77, -2.76], ["Ge", -2.77, 0.01, -2.76], ["Ge", -0.02, -2.76, 2.77], ["Ge", 2.77, -2.77, -0.01], ["Ge", 2.76, 0.02, 2.77], ["Ge", 0.01, 2.77, 2.77], ["Ge", -2.77, -0.01, 2.77], ["Ge", -2.77, 2.77, -0.01]]}, "notes": {"on all the methods": ["These values are for this defect alone, spread at random, with no clusters or precipitates. The higher concentrations may be far more than the crystal can dissolve.", "Spin–orbit coupling is left out.", "In r²SCAN, the added resistivity at 1e20 per cm³ changes by 1.8% without the finest mesh of wavevectors, by relaxation times, and by 1.8% if the second neighbours' own force constants come from the strain alone.", "The pure crystal's band gap closes, or nearly so, at Γ in PBEsol. The supercells' k-points avoid Γ, and have a gap.", "The pure crystal's own force constants and scattering rates were calculated once beforehand, in 178 core-hours, which the runs below leave out."], "on PBEsol": ["Its highest filled level lies only 0.37 eV below the lowest empty one of that spin. The force constants are sensitive to that gap, and phonons may also scatter by exciting the electrons, which is left out."]}, "run_times": ["r²SCAN relaxation in VASP, 2 runs (64 to 216 atoms): 412 to 1,100 s each on 32 vCPUs (AMD EPYC, Intel Xeon).", "r²SCAN relaxation in VASP (64 atoms): 99 s on 16 vCPUs (AMD EPYC).", "r²SCAN force constants in VASP (64 atoms): 654 s on 16 vCPUs (Intel Xeon).", "the change in the force constants, and the supercell's stability, 4 runs: 1 to 3 s each on 4 vCPUs (AMD EPYC).", "r²SCAN force constants in VASP, 3 runs (216 atoms): 1,285 to 2,111 s each on 32 vCPUs (AMD EPYC).", "the T-matrix, and the Boltzmann equation in phono3py, 3 runs: 326 to 411 s each on 16 vCPUs (AMD EPYC, Intel Xeon).", "the scattering's phase shifts, for any resonances, 3 runs: 72 to 102 s each on 16 vCPUs (AMD EPYC).", "HSE06 relaxation in VASP (64 atoms): 477 s on 16 vCPUs (Intel Xeon).", "HSE06 force constants in VASP (64 atoms): 1,242 s on 16 vCPUs (AMD EPYC).", "PBEsol relaxation in VASP (64 atoms): 100 s on 16 vCPUs (AMD EPYC).", "PBEsol force constants in VASP (64 atoms): 364 s on 16 vCPUs (Intel Xeon)."]}